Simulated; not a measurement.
{"formula": "Sr2Al3Sn", "space_group": "R-3m", "property": "Mössbauer parameters", "of": {"nucleus": "119Sn"}, "method": {"name": "r²SCAN", "program": "dft", "known_error": "In our tests its isomer shifts missed 27 measured ones by 0.12 mm/s on average, and its splittings were typically a quarter off, and too large for tin(II)."}, "notes": ["The parameters are for atoms at rest. Velocities are for the γ ray of 23.87 keV. The splitting has the sign of eQVzz, for the excited level's tabulated quadrupole moment Q of −132 mb (Stone, IAEA, INDC(NDS)-0833, 2021).", "The isomer shift is against CaSnO₃ or SnO₂, from the density at the nucleus by a straight line that is fitted to the measured shifts of 27 sites. How well it ranks similar crystals hasn't been tested.", "Spin–orbit coupling is left out, which can move the gradients at and beside Sn. In our tests it moved some heavy elements' by next to nothing, and Bi's in Bi₂Se₃ by over half."], "structure": {"cell": {"a": 5.795, "c": 15.315}, "sites": [["Sr", "6c", 0, 0, 0.3775], ["Al", "9d", 0.5, 0, 0.5], ["Sn", "3a", 0, 0, 0]], "relaxed_in": "r²SCAN", "starting_structure": "a calculated one from the Alexandria database"}, "values": {"sites": {"Sn": {"isomer_shift_mm_per_s": 1.94, "quadrupole_splitting_mm_per_s": -1.27, "Vzz_1e21_V_per_m2": 15.3, "asymmetry": 0, "Vzz_axis": "along c"}}}, "ground_state": {"method": "r²SCAN", "program": "dft", "energy_above_hull_meV_per_atom": 100, "magnetic_order": "none"}, "notes_on_the_results": {"notes": ["By Löwdin's projections, Sn's valence shell holds 1.26 s and 2.82 p electrons, of which the p orbital along the axis of Vzz holds 0.79 electrons, and the two across it 1.02 each on average. These counts move charge from anions to cations, so they compare only between sites with like neighbours, and to about 0.03 electron. In our tests such counts followed large changes of a gradient, but not always those of about 10%. In a few test crystals an s electron was worth about +3.6 mm/s of shift, and a p electron −0.4."]}, "run_times": {"this_property": ["r²SCAN single point with electric field gradients (6 atoms, 14×14×14 k-mesh): 8 s on 16 vCPUs (AMD EPYC).", "r²SCAN single point with electric field gradients (6 atoms, 11×11×11 k-mesh): 13 s on 4 vCPUs (AMD EPYC).", "r²SCAN single point (6 atoms, 9×9×9 k-mesh): 10 s on 4 vCPUs (AMD EPYC).", "Together these used 3.7 vCPU-minutes."]}}